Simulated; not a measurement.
{"formula": "Tl2AuAsBr6", "space_group": "P1", "property": "refractive index and optical absorption", "method": {"name": "r²SCAN+rVV10 by independent particles, moved to HSE06's gap, without excitons, local fields, phonons or spin–orbit coupling", "program": "dft", "known_error": "In our tests on 54 crystals with direct gaps over 1.2 eV, it missed the refractive index measured below the gap by 3% on average, while Abbe numbers were about a quarter too high, and absorption near the edge was often only half the measured."}, "notes": ["Local fields, which are strong in a molecule or a molecular ion, would lower the index most along its bonds, and can halve the birefringence. If p, d or f levels of Tl and Au form a band edge, spin–orbit coupling mixes them, which can brighten a weak or forbidden transition, though not one that parity forbids, and can shrink the spread between polarisations.", "The onsets share the error of HSE06's gap. In our tests on ten halides of Tl or Pb, HSE06 without spin–orbit coupling missed the measured gap by 0.3 eV on average, either way.", "In our tests on five halides of Tl or Pb, HSE06's gap with the coupling was 0.4 to 1.0 eV narrower than the measured one.", "Coordinates of k are in the reciprocal axes of the conventional cell.", "The remaining notes are on the crystal's structure and ground state.", "In our tests on compounds of Rh, Ir, Pd, Pt or Au with oxygen or a halogen, the gap in r²SCAN+rVV10 was typically 30 to 50% narrower than HSE06's, which may itself be too wide.", "With spin–orbit coupling a gap in r²SCAN+rVV10 is usually too narrow, so it needn't be nearer the real one than the gap without."], "caution": "Some of these results are doubtful; see the notes after them.", "structure": {"cell": {"a": 7.538, "b": 7.316, "c": 7.655, "alpha": 114.01, "beta": 119.98, "gamma": 95.56}, "sites": [["Tl", "1a", 0, 0, 0], ["Tl", "1a", 0.4664, 0.4278, 0.8792], ["Au", "1a", 0.9708, 0.7006, 0.1935], ["As", "1a", 0.7135, 0.2216, 0.4083], ["Br", "1a", 0.0362, 0.4681, 0.9178], ["Br", "1a", 0.4605, 0.0323, 0.4746], ["Br", "1a", 0.4803, -0.0345, 0.9721], ["Br", "1a", 0.5462, 0.4933, 0.4049], ["Br", "1a", 0.9554, 0.949, 0.5068], ["Br", "1a", 1.044, 0.4104, 0.4132]], "relaxed_in": "r²SCAN+rVV10", "starting_structure": "a calculated one from the Alexandria database"}, "values": {"refractive_index_at_long_wavelengths": 2.37, "electronic_permittivity": 5.64, "refractive_index_at_589_nm": 2.55, "refractive_index_at_589_nm_by_polarisation": {"at 33° from b": 2.47, "at 59° from b": 2.54, "at 25° from a": 2.64}, "birefringence_at_long_wavelengths": 0.134, "birefringence_at_589_nm": 0.169, "abbe_number": null, "onset_of_direct_absorption_at_1_per_μm_eV": 3.15, "onset_above_band_gap_eV": 0.63, "onset_of_direct_absorption_at_10_per_μm_eV": 3.43, "direct_absorption_at_589_nm_per_μm": 0, "efficiency_of_an_ideal_solar_cell_0.5_μm_thick_by_direct_absorption_percent": 4.8}, "ground_state": {"method": "r²SCAN+rVV10", "program": "dft", "energy_above_hull_meV_per_atom": 34, "magnetic_order": "none"}, "notes_on_the_results": {"notes": ["Every transition is moved up by 0.51 eV, which makes the least direct gap 2.53 eV, as in HSE06. That is also its band gap, to within 0.02 eV.", "The transition across r²SCAN+rVV10's least direct gap, at the zone-boundary point k = (0.5, 0.5, −0.5), is weak: its Kane energy 2|p|²/m is 0.19 eV, as a mean over polarisations. The first transition at that point whose mean Kane energy is 1 eV or more lies 1.09 eV higher.", "Direct absorption that is under 1 per μm, but can still matter in a thick piece, begins at the least direct gap of 2.53 eV.", "Some polarisation reaches 1 per μm at 3.11 eV, and at 3.31 eV all of them do, a spread of 0.19 eV. The first polarisation lies at 30° from a and the last at 41° from b, 82° apart.", "Up to 10 eV, the mean ε₂, smoothed by 0.1 eV, has peaks of 8.2 at 4.2 eV and 7.6 at 5.4 eV.", "The mean index rises by 0.1690 from 656 to 486 nm, for an Abbe number of 9.2, which doesn't count, since the crystal absorbs at or near those wavelengths.", "Sunlight (AM1.5G) offers 5.9 mA/cm² above the band gap of 2.52 eV, of which a film 500 nm thick on a mirror, with no reflection at its front, absorbs 2.4. With only the radiative loss of a perfect absorber with that gap, a film's efficiency would be 4.8%.", "Spin–orbit coupling, which is left out, narrows the least direct gap by 0.13 eV, and may move the onsets by as much.", "The remaining notes are on the crystal's structure and ground state.", "The crystal's relaxation moved far from the starting structure.", "The crystal's strongest bonds, judged by their lengths, formed layers before its relaxation, and now form a three-dimensional network."]}, "run_times": {"this_property": ["HSE06 single point with band energies (10 atoms, 36 k-points, bands at 7 k-points): 66 s on 16 vCPUs (Intel Xeon).", "r²SCAN+rVV10 single point with independent-particle optics (10 atoms, 4×4×4 k-mesh, 106 bands, k·p interpolation between the k-points): 99 s on 4 vCPUs (Intel Xeon).", "r²SCAN+rVV10 single point with independent-particle optics (10 atoms, 4×4×4 k-mesh, 1 k-point for the optics, 20 empty bands): 71 s on 4 vCPUs (Intel Xeon).", "Together these used 29 vCPU-minutes."]}}